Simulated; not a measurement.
{"formula": "LaFeAl", "space_group": "C2/m", "property": "plasma frequency and Fermi velocity", "method": {"name": "r²SCAN", "program": "The DFT code and BoltzTraP2 26.3.1", "known_error": "In our tests on 28 metals, its plasma frequencies missed the measured ones by 13% in the median and were mostly too high, most of all in the magnets Fe and FeSn, at 1.7 and 2.6 times the measured."}, "notes": ["BoltzTraP2 interpolated the bands from 4550 irreducible k-points. The sums over the Fermi surface are at 300 K, without spin–orbit coupling. The plasma frequency is Drude's, unscreened. All electrons are taken to have one mean free path λ, which isn't calculated. Correlations that make electrons heavier are left out.", "These are the figures of the magnetic order that is given, and can change much with that order.", "The remaining notes are on the crystal's structure and ground state.", "r²SCAN puts the magnetic metals Cr, Fe and Co too low in energy beside many of their compounds, so one that has been made can seem unstable, most of all where that element is among its competing phases.", "r²SCAN can give a metal moments that are too large, or that the real one lacks, and can choose the wrong order."], "caution": "The crystal's structure or ground state is in some doubt; see the notes after the results.", "values": {"plasma_frequency_eV": 1.56, "rms_fermi_velocity_1e5_m_per_s": 2.33, "resistivity_times_mean_free_path_1e-16_ohm_m2": 50.9, "lowest_plasma_frequency_eV": 1.39, "highest_plasma_frequency_eV": 1.66, "resistivity_times_mean_free_path_along_best_axis_1e-16_ohm_m2": 44.3, "resistivity_times_mean_free_path_along_worst_axis_1e-16_ohm_m2": 63.5}, "structure": {"cell": {"a": 12.564, "b": 4.276, "c": 5.181, "beta": 109.6}, "sites": [["La", "4i", 0.12, 0, 0.3234], ["Fe", "4i", 0.2083, 0, 0.8972], ["Al", "4i", 0.4119, 0, 0.2024]], "relaxed_in": "r²SCAN", "starting_structure": "a calculated one from the Alexandria database"}, "ground_state": {"method": "r²SCAN", "program": "dft", "energy_above_hull_meV_per_atom": 139, "magnetic_order": "antiferromagnetic", "kind_of_order_is_decided_in_this_method": false}, "notes_on_the_results": {"notes": ["The plasma frequency is 1.66 eV at 29° from [101], 1.62 along b and 1.39 at 18° from [10−1], with a root mean square of 1.56. On their own k-mesh, these sums have 0.38 states per eV and atom at the Fermi level.", "The resistivity times λ is 44.3 × 10⁻¹⁶ Ω m² at 30° from the normal to the ab plane, 48.7 along b and 63.5 at 11° from [10−1], with a harmonic mean of 50.9.", "The remaining notes are on the crystal's structure and ground state.", "The magnetic order is undecided, since the lowest states are too close to rank with confidence."]}, "run_times": {"this_property": ["r²SCAN single point with band energies, 17 runs (12 atoms, 384 k-points, spin-polarised): from 26 s (bands at 86 k-points) to 80 s (bands at 650 k-points) on 16 vCPUs, summing to 16 min.", "BoltzTraP2, band interpolation and Boltzmann transport, 4 runs (12 atoms, 14 bands): from 4 s (86 irreducible k-points) to 16 s (1,680 irreducible k-points) on 4 vCPUs (AMD EPYC), summing to 28 s.", "BoltzTraP2, band interpolation and Boltzmann transport (12 atoms, 14 bands, 4,550 irreducible k-points): 70 s on 32 vCPUs (AMD EPYC).", "Together these used 5.0 vCPU-hours."]}}